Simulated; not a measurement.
{"formula": "Mg9Fe3Al8Si12O48", "space_group": "P1", "property": "magnetic ground state among collinear orders", "method": {"name": "r²SCAN+U (U = 2.5 eV on Fe)", "program": "dft", "known_error": "On oxides and halides with a U in our tests, it told rightly whether a magnet has a net moment or is an antiferromagnet in 158 of 184, missed measured ordered moments by 0.3 μB on average, and gave an order to 10 of 11 that really have none. Its competing phases and elements may have used any of our builds. Put on one zero, their energies agreed within 0.13 meV per atom in nine of ten, but about one magnetic run in fifty ended in another state."}, "notes": ["The moments are spins alone, and a site's is that within a sphere whose radius is about 0.4 of its atom's shortest bond.", "A label such as Fe2 counts that element's sites, in the structure's order.", "In our tests on oxides, the gap in r²SCAN with a U missed measured ones by 0.5 eV on average, and was about as often too wide as too narrow.", "With a U, an order of the d orbitals can distort a crystal far more than it really does."], "caution": "Some of these results are doubtful; see the notes after them.", "structure": {"cell": {"a": 9.932, "b": 9.934, "c": 9.935, "alpha": 109.48, "beta": 109.35, "gamma": 109.57}, "sites": [["Mg", "1a", 0, 0, 0], ["Mg", "1a", 0.0002, 0.3753, 0.1252], ["Mg", "1a", 0.2491, 0.1229, 0.6211], ["Mg", "1a", 0.3752, 0.3754, 0.2494], ["Mg", "1a", 0.4994, 0.8735, 0.1225], ["Mg", "1a", 0.75, 0.5, 0.2496], ["Mg", "1a", 0.7505, 0.6253, 0.625], ["Mg", "1a", 0.8751, 0.1253, 0.5003], ["Mg", "1a", 0.875, 0.6257, 0.9999], ["Fe", "1a", 0.2492, 0.4979, 0.7485], ["Fe", "1a", 0.3751, 0.8765, 0.7483], ["Fe", "1a", 0.5018, 0.0009, 0.499], ["Al", "1a", 0.1243, 0.2496, 0.3739], ["Al", "1a", 0.1243, 0.7502, 0.3739], ["Al", "1a", 0.1254, 0.7508, 0.8749], ["Al", "1a", 0.1256, 0.2502, 0.8754], ["Al", "1a", 0.625, 0.2506, 0.3749], ["Al", "1a", 0.6253, 0.7502, 0.8755], ["Al", "1a", 0.6256, 0.2508, 0.8756], ["Al", "1a", 0.6259, 0.7502, 0.3752], ["Si", "1a", 0.0005, 0.8761, 0.6255], ["Si", "1a", 0.2479, 0.9998, 0.2487], ["Si", "1a", 0.2499, 0.6251, 0.1247], ["Si", "1a", 0.3753, 0.1262, 0.0019], ["Si", "1a", 0.3751, 0.623, 0.4987], ["Si", "1a", 0.5006, 0.3755, 0.6255], ["Si", "1a", 0.5023, 0.5015, 0.002], ["Si", "1a", 0.7499, 0.1257, 0.1252], ["Si", "1a", 0.7514, 0.0002, 0.7518], ["Si", "1a", 0.8754, 0.3757, 0.7501], ["Si", "1a", 0.875, 0.8756, 0.2501], ["Si", "1a", 0.999, 0.5013, 0.4986], ["O", "1a", 0.0041, 0.5467, 0.356], ["O", "1a", 0.0061, 0.8353, 0.7731], ["O", "1a", 0.0214, 0.0647, 0.3922], ["O", "1a", 0.021, 0.3317, 0.7547], ["O", "1a", 0.0405, 0.3541, 0.4934], ["O", "1a", 0.0431, 0.065, 0.6721], ["O", "1a", 0.1062, 0.852, 0.0605], ["O", "1a", 0.108, 0.6306, 0.1714], ["O", "1a", 0.1406, 0.6501, 0.6864], ["O", "1a", 0.1412, 0.8711, 0.5763], ["O", "1a", 0.2067, 0.1466, 0.2527], ["O", "1a", 0.2081, 0.4365, 0.0784], ["O", "1a", 0.2284, 0.1679, 0.9962], ["O", "1a", 0.2278, 0.435, 0.3563], ["O", "1a", 0.2415, 0.9544, 0.3911], ["O", "1a", 0.2443, 0.6667, 0.9775], ["O", "1a", 0.3105, 0.3304, 0.576], ["O", "1a", 0.3136, 0.3546, 0.8604], ["O", "1a", 0.3272, 0.7641, 0.4927], ["O", "1a", 0.3297, 0.9385, 0.9633], ["O", "1a", 0.4223, 0.1318, 0.8602], ["O", "1a", 0.4217, 0.6623, 0.6866], ["O", "1a", 0.4371, 0.0477, 0.2915], ["O", "1a", 0.4395, 0.7662, 0.2701], ["O", "1a", 0.5055, 0.2338, 0.6728], ["O", "1a", 0.5092, 0.6508, 0.9638], ["O", "1a", 0.5222, 0.2688, 0.19], ["O", "1a", 0.5224, 0.6292, 0.4574], ["O", "1a", 0.5426, 0.3712, 0.479], ["O", "1a", 0.5434, 0.5467, 0.1901], ["O", "1a", 0.6087, 0.9366, 0.9783], ["O", "1a", 0.6105, 0.0479, 0.7585], ["O", "1a", 0.6427, 0.5638, 0.7733], ["O", "1a", 0.6437, 0.4545, 0.996], ["O", "1a", 0.7071, 0.1296, 0.2713], ["O", "1a", 0.71, 0.9535, 0.5632], ["O", "1a", 0.7291, 0.8716, 0.2934], ["O", "1a", 0.7296, 0.2344, 0.5608], ["O", "1a", 0.7453, 0.2682, 0.0792], ["O", "1a", 0.7454, 0.852, 0.7916], ["O", "1a", 0.8105, 0.4544, 0.4572], ["O", "1a", 0.812, 0.7336, 0.4792], ["O", "1a", 0.8291, 0.3709, 0.8924], ["O", "1a", 0.8295, 0.8348, 0.0618], ["O", "1a", 0.9205, 0.7327, 0.254], ["O", "1a", 0.9216, 0.5641, 0.7908], ["O", "1a", 0.9385, 0.1676, 0.1715], ["O", "1a", 0.9398, 0.147, 0.8936]], "relaxed_in": "r²SCAN+U (U = 2.5 eV on Fe)", "starting_structure": "a calculated one from the Materials Project"}, "values": {"magnetic_order": "ferrimagnetic", "kind_of_order_is_decided_in_this_method": false, "net_moment_μB_per_formula_unit": 4.0, "magnetisation_T": 0.062, "site_moments_μB": {"Fe2": -3.56, "Fe1": 3.56, "Fe3": 3.56}, "list_of_orders": [{"order": "spins opposed in all of the Fe2–Fe3 pairs at 3.51 Å, all of the Fe1–Fe3 pairs at 6.38 Å, none at 6.42 Å and all of the Fe1–Fe2 pairs at 6.70 Å", "energy_meV_per_magnetic_atom": -0.9}, {"order": "the ground state's order (spins opposed in all of the Fe2–Fe3 pairs at 3.51 Å, none of the Fe1–Fe3 pairs at 6.38 Å, none at 6.42 Å and all of the Fe1–Fe2 pairs at 6.70 Å)", "energy_meV_per_magnetic_atom": -0.9}, {"order": "spins opposed in all of the Fe2–Fe3 pairs at 3.51 Å, all of the Fe1–Fe3 pairs at 6.38 Å, 1/3 at 6.42 Å and none of the Fe1–Fe2 pairs at 6.70 Å", "energy_meV_per_magnetic_atom": -0.8}, {"order": "parallel spins", "energy_meV_per_magnetic_atom": 0}]}, "ground_state": {"method": "r²SCAN+U", "program": "dft", "energy_above_hull_meV_per_atom": 16}, "notes_on_the_results": {"notes": ["By their coarse meshes of k-points, the list's energies can be several meV off.", "The lowest orders that were compared lie within 1 meV per magnetic atom of each other, so in this method the crystal would order only below about 10 K, if at all, unless other pairs of spins couple more strongly.", "The crystal's structure is within 0.1 Å of space group C2.", "The crystal's relaxation began in space group C2 with 80 atoms in the primitive cell, and didn't keep that symmetry.", "The magnetic order is undecided, since the lowest states are too close to rank with confidence. One of them has opposed spins and no net moment, and the values are for another. Spins are opposed in all of the Fe2–Fe3 pairs at 3.51 Å and in all of the Fe1–Fe2 pairs at 3.54 Å.", "This is the lowest state found from 33 collinear starts. The list's distances and energies, per Fe, are from rougher runs with fewer k-points, on the structure relaxed from parallel spins. With the full k-points, and relaxed only where that promised a gain, this state lies 0.9 meV per Fe below parallel spins. Relaxing this order promised next to no gain, so its structure is the one to which the parallel start relaxed. In the rougher runs, an opposed order at −0.9 meV per Fe has a gap in r²SCAN+U that is 0.14 eV wider than parallel spins'. The list leaves out further states, from −0.8 up.", "The electrons with a U may settle in several states, and this is the lowest that a search found in this cell. The orbitals with a U have less symmetry than the starting structure, and the atoms were free to follow."]}}